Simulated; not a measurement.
{"formula": "InSiTe", "space_group": "R-3m", "property": "dielectric response", "method": {"name": "r²SCAN perturbation theory for the field, and r²SCAN+rVV10 finite displacements for the vibrations, at 0 K", "program": "dft", "known_error": "In our tests against measurements, in r²SCAN, electronic permittivities of main-group and closed-shell compounds were typically 4% too high (65 crystals), and static ones under 20 were 4% off (85, mostly measured at room temperature)."}, "notes": ["In our tests on crystals that have gaps under 1.5 eV and no Pb or Bi, the electronic permittivity was up to 40% off.", "The indices and the reflectance, at normal incidence, hold well below the gap and above the vibrations, and the polarisability is by Clausius and Mossotti's relation. A single permittivity is a mean over directions, and the single index and the reflectance follow from the mean electronic permittivity. The principal indices are listed lowest first, and the birefringence is their spread.", "Tensors have x along a and y in the plane of a and b, and a Born tensor is that of the atom at its site's listed position, with a row for each direction of the field.", "The listed frequencies are harmonic, at Γ and transverse, with each degenerate set given once. Stability away from Γ wasn't calculated.", "The values leave out spin–orbit coupling.", "The remaining notes are on the crystal's structure and ground state.", "Without spin–orbit coupling, a narrow gap in r²SCAN+rVV10 of a compound of Sb, Te, Hg or Tl can be too wide as well as too narrow.", "With spin–orbit coupling a gap in r²SCAN+rVV10 is usually too narrow, so it needn't be nearer the real one than the gap without."], "caution": "Some of these results are doubtful; see the notes after them.", "structure": {"cell": {"a": 4.104, "c": 36.788}, "sites": [["In", "6c", 0, 0, 0.2463], ["Si", "6c", 0, 0, 0.1761], ["Te", "6c", 0, 0, 0.3799]], "relaxed_in": "r²SCAN+rVV10", "starting_structure": "a guess, made by putting other elements into a structure that a learned potential had relaxed, and scaling its cell"}, "values": {"static_permittivity": 11.1, "electronic_permittivity": 9.52, "ionic_permittivity": 1.63, "refractive_index": 3.08, "principal_refractive_indices": [2.939, 3.155, 3.155], "birefringence": 0.216, "reflectance_below_the_gap": 0.261, "electronic_polarisability_Å3_per_formula_unit": 15.8, "static_permittivity_tensor": [[12.2, 0, 0], [0, 12.2, 0], [0, 0, 8.98]], "electronic_permittivity_tensor": [[9.96, 0, 0], [0, 9.96, 0], [0, 0, 8.64]], "born_charges_e": [{"site": "In", "mean": 2.0, "tensor": [[2.37, 0, 0], [0, 2.37, 0], [0, 0, 1.27]]}, {"site": "Si", "mean": -0.17, "tensor": [[-0.13, 0, 0], [0, -0.13, 0], [0, 0, -0.24]]}, {"site": "Te", "mean": -1.83, "tensor": [[-2.23, 0, 0], [0, -2.23, 0], [0, 0, -1.03]]}], "infrared_active_frequencies_cm-1": [76, 148, 162, 288], "permittivity_that_each_adds": [0.06, 1.46, 0.09, 0.03], "other_optical_frequencies_cm-1": [34, 73, 149, 192, 405, 420], "highest_polar_longitudinal_frequency_cm-1": 289}, "ground_state": {"method": "r²SCAN+rVV10", "program": "dft", "energy_above_hull_meV_per_atom": 100, "magnetic_order": "none"}, "notes_on_the_results": {"notes": ["The least direct gap is only 0.61 eV in r²SCAN+rVV10, whose gaps are usually too narrow, so the electronic permittivity and the figures that grow with it may be too large. In our tests r²SCAN's ε∞ was 7% above measurement in GaAs, but 29% in Cu₂O, whose band edge has d states.", "Of the 1.63 that the ions add to the mean permittivity, 1.46 comes from the vibration at 148 cm⁻¹ (kinetic energy 52% In and 48% Te). The polar vibrations' mean frequency, weighted by what each adds and taken over inverse squares, is 150 cm⁻¹. That leaves out those under 148 cm⁻¹, which together add only 0.06.", "The lowest optical vibration's kinetic energy is 52% Te and 48% In, and the highest one's 100% Si.", "The structure's symmetry forbids piezoelectricity.", "The remaining notes are on the crystal's structure and ground state.", "The crystal's relaxation moved far from the starting structure."]}, "run_times": {"this_property": ["r²SCAN+rVV10 finite-difference Γ-point phonons with their ground state (6 atoms, 256 k-points): 23 s on 16 vCPUs (AMD EPYC).", "r²SCAN DFPT permittivity and Born charges with their ground state (6 atoms, 256 k-points, further k-points of its own for the field's response): 61 s on 16 vCPUs (AMD EPYC).", "Together these used 22 vCPU-minutes."]}}